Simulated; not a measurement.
{"formula": "SrOs4Sb12", "space_group": "Im-3", "property": "relaxed structure and formation energy", "method": {"name": "r²SCAN", "program": "dft", "known_error": "On compounds other than oxides and halides in our tests, it missed measured formation enthalpies by 0.06 eV per atom and volumes by 1.6% on average. Its competing phases and elements may have used any of our builds. Put on one zero, their energies agreed within 0.13 meV per atom in nine of ten, but about one magnetic run in fifty ended in another state."}, "notes": ["A learned potential took the relaxation's first steps, and DFT finished it. No distortion of lower symmetry was looked for, except any that an order of spins or orbitals brings, so the crystal may be unstable against one.", "The values with spin–orbit coupling rest on a further run, with no atom moved. All the others leave it out.", "The hull is built from a list of measured and predicted phases of these elements, in the same method. Most of those were relaxed by a learned potential and then loosely by DFT, which in a few left the potential's cell as it was.", "In our tests the cohesive energies of 22 transition metals missed by 0.4 eV per atom on average, and a compound carries its elements' errors in proportion.", "The states at the Fermi level are averaged over about 0.1 eV.", "The formation energy is relative to fcc Sr (ferromagnetic in r²SCAN, unlike the real metal; the moments lower that metal by about 8 meV per Sr atom), hcp Os and rhombohedral Sb.", "Our list of phases has no other structure of this formula, so none was compared."], "values": {"formation_energy_eV_per_atom": -0.203, "energy_above_hull_meV_per_atom": 0, "cohesive_energy_eV_per_atom": 4.02, "band_gap_eV": 0.0, "states_at_fermi_level_per_eV_per_atom": 0.87, "unenhanced_sommerfeld_coefficient_mJ_per_K2_per_mol_of_atoms": 2.05, "density_g_per_cm3": 9.28, "volume_Å3_per_atom": 24.31, "magnetic_order": "none", "formation_energy_with_spin_orbit_eV_per_atom": -0.202, "band_gap_with_spin_orbit_eV": 0.0, "states_at_fermi_level_with_spin_orbit_per_eV_per_atom": 0.74, "dimensions_of_bonding": 3, "is_polar": false, "nearest_neighbours_Å": {"Os–Sb": 2.65, "Sr–Sb": 3.53}, "neighbours": {"Sr": "12 Sb at 3.53 Å [distorted icosahedron]", "Os": "6 Sb at 2.65 Å [octahedron, angles 84 to 96°]", "Sb": "2 Os at 2.65 Å (125° apart), 2 Sb at 2.95 and 2.97 Å and 1 Sr at 3.53 Å"}, "lowest_mixture_of_other_formulas": [{"formula": "OsSb2", "space_group": "Pnnm", "share_of_atoms": 0.706, "formation_energy_eV_per_atom": -0.061, "structure_is_from": "the Materials Project"}, {"formula": "SrSb3", "space_group": "C2/m", "share_of_atoms": 0.235, "formation_energy_eV_per_atom": -0.607, "structure_is_by_analogy": true}, {"formula": "Sb", "share_of_atoms": 0.059}], "energy_above_that_mixture_meV_per_atom": -17}, "measured": ["Measured: Sommerfeld coefficient 2.59 mJ/(K²·mol of atoms) (filled skutterudite, C/T extrapolated to 0 K).", "Measured: band gap 0 eV (filled skutterudite, a metal, no gap)."], "structure": {"cell": {"a": 9.384}, "sites": [["Sr", "2a", 0, 0, 0], ["Os", "8c", 0.25, 0.25, 0.25], ["Sb", "24g", 0, 0.1574, 0.342]], "relaxed_in": "r²SCAN", "before_relaxation": {"source": "a calculated one from the Open Quantum Materials Database", "space_group": "Im-3", "cell": {"a": 9.432}, "sites": [["Sr", "2a", 0, 0, 0], ["Os", "8c", 0.25, 0.25, 0.25], ["Sb", "24g", 0, 0.1581, 0.3415]]}}, "notes_on_the_results": {"notes": ["The relaxed crystal is itself among the listed phases, one built by analogy with a form of SrRu₄Sb₁₂.", "No lower state came from starting with parallel or opposed spins. The first, coarse run had moments, which died in the relaxation.", "Its Fermi level lies about 0.8 eV below a gap of about 0.7 eV, with 2 holes between them for every 17 atoms."]}, "run_times": {"relaxation_and_ground_state": ["r²SCAN single point, 4 runs (17 atoms): from 12 s (108 k-points, light settings) to 23 s (6×6×6 k-mesh) on 4 vCPUs (AMD EPYC), summing to 65 s.", "r²SCAN single point, 5 runs (spin-polarised, light settings): from 10 s (17 atoms, 5×5×5 k-mesh) to 27 s (34 atoms, 54 k-points) on 16 vCPUs (AMD EPYC), summing to 83 s.", "r²SCAN relaxation, 2 runs (17 atoms, 5×5×5 k-mesh, spin-polarised, 4 steps): 16 to 17 s each on 16 vCPUs (AMD EPYC).", "r²SCAN single point with band energies (17 atoms, 5×5×5 k-mesh, bands at 35 k-points): 12 s on 16 vCPUs (AMD EPYC).", "r²SCAN single point with density of states (17 atoms, 4×4×4 k-mesh, 8×8×8 k-mesh for the density of states): 12 s on 16 vCPUs (AMD EPYC).", "r²SCAN+SOC single point with density of states (17 atoms, 4×4×4 k-mesh, 8×8×8 k-mesh for the density of states): 32 s on 16 vCPUs (AMD EPYC).", "Together these used 50 vCPU-minutes."]}}